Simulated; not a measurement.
{"formula": "MnPd3Ge2", "space_group": "Pnma", "property": "relaxed structure and formation energy", "method": {"name": "r²SCAN", "program": "dft", "known_error": "On magnetic metals in our tests, it missed measured formation enthalpies by 0.08 eV per atom and volumes by 2% on average. Its competing phases and elements may have used one too. Put on one zero, their energies agreed within 0.13 meV per atom in nine of ten, but about one magnetic run in fifty ended in another state."}, "notes": ["A learned potential took the relaxation's first steps, and DFT finished it. No distortion of lower symmetry was looked for, except any that an order of spins or orbitals brings, so the crystal may be unstable against one.", "The hull is built from a list of measured and predicted phases of these elements, in the same method. Most of those were relaxed by a learned potential and then loosely by DFT, which in a few left the potential's cell as it was.", "In our tests the cohesive energies of 22 transition metals missed by 0.4 eV per atom on average, and a compound carries its elements' errors in proportion.", "The states at the Fermi level are averaged over about 0.1 eV.", "A label such as Pd1 counts that element's sites, in the structure's order.", "Our list of phases has no other structure of this formula, so none was compared.", "r²SCAN can give a metal moments that are too large, or that the real one lacks, and can choose the wrong order."], "caution": "Some of these results are doubtful; see the notes after them.", "values": {"formation_energy_eV_per_atom": -0.468, "energy_above_hull_meV_per_atom": 0, "cohesive_energy_eV_per_atom": 4.35, "band_gap_eV": 0.0, "states_at_fermi_level_per_eV_per_atom": 0.29, "unenhanced_sommerfeld_coefficient_mJ_per_K2_per_mol_of_atoms": 0.67, "density_g_per_cm3": 9.55, "volume_Å3_per_atom": 15.05, "magnetic_order": "ferromagnetic", "kind_of_order_is_decided_in_this_method": false, "net_moment_μB_per_formula_unit": 3.97, "dimensions_of_bonding": 3, "is_polar": false, "nearest_neighbours_Å": {"Pd–Ge": 2.48, "Mn–Ge": 2.7}, "neighbours": {"Mn": "5 Ge (2 at 2.70, 2 at 2.72 and 1 at 3.08 Å), 6 Pd (2 at 2.75, 2 at 2.77 and 2 at 2.83 Å) and 2 Mn at 3.18 Å", "Pd1": "4 Ge (1 at 2.52, 2 at 2.54 and 1 at 2.56 Å), 2 Mn at 2.75 Å and 7 Pd (3 at 2.96, 2 at 2.97 and 2 at 3.18 Å)", "Pd2": "5 Ge (1 at 2.48, 2 at 2.59 and 2 at 2.70 Å) and 8 Pd at 2.96 to 3.18 Å", "Pd3": "4 Ge (2 at 2.57 and 2 at 2.60 Å), 4 Mn (2 at 2.77 and 2 at 2.83 Å) and 5 Pd (1 at 2.96, 2 at 3.02 and 2 at 3.18 Å)", "Ge1": "8 Pd at 2.48 to 2.70 Å and 1 Mn at 3.08 Å", "Ge2": "5 Pd (1 at 2.56, 2 at 2.57 and 2 at 2.59 Å) and 4 Mn (2 at 2.70 and 2 at 2.72 Å)"}, "shortest_distances_of_other_pairs_Å": {"Ge–Ge": 3.18}, "lowest_mixture_of_other_formulas": [{"formula": "Pd2Ge", "space_group": "P-62m", "share_of_atoms": 0.5, "formation_energy_eV_per_atom": -0.522, "structure_is_from": "the Materials Project"}, {"formula": "MnPdGe", "space_group": "P-62m", "share_of_atoms": 0.5, "formation_energy_eV_per_atom": -0.402, "structure_is_from": "the Materials Project"}], "energy_above_that_mixture_meV_per_atom": -6}, "structure": {"cell": {"a": 6.896, "b": 3.18, "c": 16.473}, "sites": [["Mn", "4c", 0.0117, 0.25, 0.2098], ["Pd", "4c", 0.036, 0.25, 0.9253], ["Pd", "4c", 0.1025, 0.25, 0.4346], ["Pd", "4c", 0.1726, 0.25, 0.6706], ["Ge", "4c", 0.2452, 0.25, 0.0504], ["Ge", "4c", 0.3017, 0.25, 0.8168]], "relaxed_in": "r²SCAN", "before_relaxation": {"source": "a calculated one from the Materials Project", "space_group": "Pnma", "cell": {"a": 6.957, "b": 3.196, "c": 16.601}, "sites": [["Mn", "4c", 0.0145, 0.25, 0.211], ["Pd", "4c", 0.0344, 0.25, 0.9244], ["Pd", "4c", 0.1025, 0.25, 0.4347], ["Pd", "4c", 0.1699, 0.25, 0.6693], ["Ge", "4c", 0.245, 0.25, 0.0495], ["Ge", "4c", 0.2984, 0.25, 0.815]]}}, "notes_on_the_results": {"notes": ["The formation energy is relative to antiferromagnetic δ-Mn (lower in r²SCAN than its usual form), fcc Pd (ferromagnetic in r²SCAN, unlike the real metal; the moments lower it by about 10 meV per atom) and diamond Ge.", "The relaxed crystal is itself among the listed phases, one from the Materials Project, and the Materials Project or the COD lists a sample in its space group.", "The magnetic order is undecided, since the lowest states are too close to rank with confidence."]}, "run_times": {"relaxation_and_ground_state": ["r²SCAN single point, 13 runs (spin-polarised): from 25 s (24 atoms, 30 k-points) to 9.2 min (24 atoms, 288 k-points) on 4 vCPUs, summing to 34 min.", "r²SCAN single point, 2 runs (48 atoms, 72 k-points, spin-polarised, light settings): 5 to 6 s each on one H100 GPU.", "r²SCAN single point, 5 runs (spin-polarised): from 45 s (24 atoms, 120 k-points, light settings) to 4.1 min (48 atoms, 144 k-points) on 16 vCPUs, summing to 12 min.", "r²SCAN relaxation (24 atoms, 120 k-points, spin-polarised, 5 steps): 2.1 min on 4 vCPUs (Intel Xeon 6975P-C).", "r²SCAN relaxation, 2 runs (spin-polarised): 5.0 min (24 atoms, 288 k-points, 4 steps) and 5.4 min (48 atoms, 72 k-points, 5 steps) on 16 vCPUs (Intel Xeon).", "r²SCAN relaxation (24 atoms, 288 k-points, spin-polarised, 4 steps): 8 s on one H100 GPU.", "r²SCAN single point with band energies (24 atoms, 288 k-points, bands at 140 k-points, spin-polarised): 80 s on 16 vCPUs (AMD EPYC).", "Together these used 8.8 vCPU-hours and 19 s of an H100."]}}